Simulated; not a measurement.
{"formula": "PdTi3Te6", "space_group": "R-3", "property": "magnetic ground state among collinear orders", "method": {"name": "r²SCAN", "program": "dft", "known_error": "On metals with no moment on V to Ni or in an f shell in our tests, it told rightly whether a magnet has a net moment or is an antiferromagnet in 4 of 7, gave moments to 7 of 18 that have no magnetic order, and made weak magnets' moments several times too large. Its competing phases and elements may have used any of our builds. Put on one zero, their energies agreed within 0.13 meV per atom in nine of ten, but about one magnetic run in fifty ended in another state."}, "notes": ["The values leave out spin–orbit coupling."], "values": {"magnetic_order": "none", "kind_of_order_is_decided_in_this_method": true, "net_moment_μB_per_formula_unit": 0.0}, "structure": {"cell": {"a": 6.681, "c": 19.739}, "sites": [["Pd", "3a", 0, 0, 0], ["Ti", "3b", 0, 0, 0.5], ["Ti", "6c", 0, 0, 0.1634], ["Te", "18f", 0.0018, 0.3428, 0.9178]], "relaxed_in": "r²SCAN", "starting_structure": "a calculated one from the Open Quantum Materials Database"}, "ground_state": {"method": "r²SCAN", "program": "dft", "energy_above_hull_meV_per_atom": 27}, "notes_on_the_results": {"notes": ["No lower state came from starting with parallel or opposed spins. The first, coarse run had moments, which died in the relaxation."]}}